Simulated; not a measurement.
{"formula": "C12H14CaN4O8", "space_group": "C2/c", "property": "spin–orbit splittings at the band edges", "method": {"name": "r²SCAN with spin–orbit coupling", "program": "dft", "known_error": "In our tests on 11 semiconductors with no atom heavier than tellurium, r²SCAN's split-off energies were typically 5% under the measured ones (in Carrier and Wei, arXiv:cond-mat/0403409), while its gaps are usually too narrow, and its spin splittings have had only one test against measurement (Sakano et al., arXiv:1205.3005)."}, "notes": ["The bands, and so the gap, were made self-consistent with spin–orbit coupling, with no atom moved.", "The crystal has an inversion, which with time reversal keeps every level twofold, so no band's spins are split.", "Coordinates of k are in the reciprocal axes of the conventional cell.", "The remaining notes are on the crystal's structure and ground state.", "In a crystal of molecules, the gap in r²SCAN+rVV10 was typically 35 to 45% narrower than by G₀W₀ in our tests."], "structure": {"cell": {"a": 13.419, "b": 8.24, "c": 15.647, "beta": 113.36}, "sites": [["Ca", "4e", 0, 0.152, 0.25], ["C", "8f", -0.0015, 0.2132, 0.0329], ["C", "8f", 0.0278, 0.275, 0.5556], ["C", "8f", 0.1085, 0.3928, 0.5882], ["C", "8f", 0.1298, 0.3712, 0.4437], ["C", "8f", 0.1597, 0.4419, 0.5313], ["C", "8f", 0.1866, 0.4229, 0.3826], ["O", "8f", 0.1042, 0.0884, 0.8308], ["O", "8f", 0.1453, 0.3363, 0.2974], ["O", "8f", 0.1381, -0.0003, 0.2146], ["O", "8f", 0.2248, 0.2102, 0.7935], ["N", "8f", 0.0514, 0.2593, 0.4116], ["N", "8f", 0.156, 0.101, 0.7794], ["H", "8f", 0.0154, 0.2332, 0.903], ["H", "8f", 0.0625, 0.1237, 0.062], ["H", "8f", 0.1301, 0.446, 0.6566], ["H", "8f", 0.1763, 0.446, 0.8697], ["H", "8f", 0.2009, 0.3272, 0.2712], ["H", "8f", 0.222, 0.5347, 0.5528], ["H", "8f", 0.2739, 0.4009, 0.419]], "relaxed_in": "r²SCAN+rVV10", "starting_structure": "a measured one from the Crystallography Open Database"}, "values": {"r²SCAN_gap_without_the_coupling_eV": 3.74, "r²SCAN_gap_with_the_coupling_eV": 3.74, "valence_top_at": "zone-boundary point k = (0.5, 0.5, 0)", "conduction_bottom_at": "zone-boundary point k = (1, 0, 0)", "valence_spin_splitting_meV": 0, "valence_spin_splitting_coefficient_α_eV_Å": 0, "conduction_spin_splitting_meV": 0, "conduction_spin_splitting_coefficient_α_eV_Å": 0}, "ground_state": {"method": "r²SCAN+rVV10", "program": "dft", "energy_above_hull_meV_per_atom": 411, "magnetic_order": "none"}, "notes_on_the_results": {"notes": ["Without the coupling, neither edge is a threefold level that lies clear of the other bands, so no split-off energy is given.", "The remaining notes are on the crystal's structure and ground state.", "Its volume ends 6% smaller than in the measured structure from which it began. The calculation leaves out thermal and zero-point expansion."]}, "run_times": {"this_property": ["r²SCAN single point, 2 runs (78 atoms): 10 s (15 k-points) and 42 s (64 k-points) on 16 vCPUs (Intel Xeon).", "r²SCAN single point with band energies, 3 runs (78 atoms, 15 k-points): from 21 s (bands at 38 k-points) to 39 s (bands at 39 k-points) on 16 vCPUs (Intel Xeon), summing to 85 s.", "r²SCAN+SOC single point with band energies (78 atoms, 15 k-points, with a search for the band edges over many further k-points): 84 s on 16 vCPUs (Intel Xeon).", "Together these used 59 vCPU-minutes."]}}